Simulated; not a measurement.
{"formula": "C10H20MnO12", "space_group": "P-1", "property": "band gap", "method": {"name": "HSE06, without phonons or spin–orbit coupling", "program": "dft"}, "notes": ["Excitations within a partly filled d shell can absorb light far below this gap.", "Coordinates of k are in the reciprocal axes of the conventional cell.", "The remaining notes are on the crystal's structure and ground state.", "r²SCAN+U+rVV10 can choose the wrong magnetic order, or give one to a crystal that really has none."], "caution": "The crystal's structure or ground state is in some doubt; see the notes after the results.", "values": {"band_gap_eV": 4.25, "gap_type": "direct", "valence_top_at": "zone-boundary point k = (0.5, −0.5, 0.5)", "conduction_bottom_at": "zone-boundary point k = (0.5, −0.5, 0.5)", "least_direct_gap_eV": 4.25, "sizes_of_the_largest_moments_within_atomic_spheres_μB": {"Mn": 4.29}}, "structure": {"cell": {"a": 5.408, "b": 6.358, "c": 11.386, "alpha": 101.62, "beta": 93.28, "gamma": 107.26}, "sites": [["Mn", "1a", 0, 0, 0], ["H", "2i", 0.0071, 0.129, 0.7907], ["H", "2i", 0.1216, 0.7161, 0.7126], ["H", "2i", 0.1787, 0.1889, 0.4233], ["H", "2i", 0.2237, 0.689, 0.0455], ["H", "2i", 0.3019, 0.2559, 0.8494], ["H", "2i", 0.2931, 0.0695, 0.5899], ["H", "2i", 0.3487, 0.7621, 0.9327], ["H", "2i", 0.3546, 0.1428, 0.2018], ["H", "2i", 0.3559, 0.3714, 0.1643], ["H", "2i", 0.4427, 0.7355, 0.456], ["C", "2i", 0.0679, 0.6219, 0.6192], ["C", "2i", 0.1009, 0.3243, 0.4578], ["C", "2i", 0.1695, 0.4473, 0.5775], ["C", "2i", 0.3752, 0.7762, 0.2766], ["C", "2i", 0.4451, 0.2344, 0.6196], ["O", "2i", 0.1505, 0.1264, 0.8484], ["O", "2i", 0.1891, 0.7401, 0.9717], ["O", "2i", 0.275, 0.9329, 0.2965], ["O", "2i", 0.3362, 0.4093, 0.6595], ["O", "2i", 0.3493, 0.212, 0.1326], ["O", "2i", 0.34, 0.6341, 0.1771]], "relaxed_in": "r²SCAN+U+rVV10 (U = 1.7 eV on Mn)", "starting_structure": "a measured one from the Crystallography Open Database"}, "ground_state": {"method": "r²SCAN+U+rVV10", "program": "dft", "energy_above_hull_meV_per_atom": 127, "band_gap_eV": 3.37, "magnetic_order": "ferromagnetic", "kind_of_order_is_decided_in_this_method": false}, "notes_on_the_results": {"notes": ["Both edges belong to the majority spin.", "The remaining notes are on the crystal's structure and ground state.", "Its volume ends 6% smaller than in the measured structure from which it began. The calculation leaves out thermal and zero-point expansion.", "The magnetic order is undecided, since the lowest states are too close to rank with confidence."], "on_the_method": {"known_error": "We have no test on such salts of divalent manganese, and in our tests on ten ionic halides without moments, to which it gave 4 to 6 eV, HSE06 was 1.1 to 2.6 eV narrower than the measured band gap."}}, "run_times": {"this_property": ["HSE06 single point with band energies (43 atoms, 18 k-points, bands at 6 k-points, spin-polarised): 40 s on 16 vCPUs (AMD EPYC)."]}}